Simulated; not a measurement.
{"formula": "TlCa2TaO6", "space_group": "R3", "property": "refractive index and optical absorption", "method": {"name": "r²SCAN by independent particles, moved to HSE06's gap, without excitons, local fields, phonons or spin–orbit coupling", "program": "dft", "known_error": "In our tests on 54 crystals with direct gaps over 1.2 eV, it missed the refractive index measured below the gap by 3% on average, while Abbe numbers were about a quarter too high, and absorption near the edge was often only half the measured."}, "notes": ["If p, d or f levels of Tl form a band edge, spin–orbit coupling mixes them, which can brighten a weak or forbidden transition, though not one that parity forbids, and can shrink the spread between polarisations.", "The onsets share the error of HSE06's gap. In our tests on 25 oxides of early transition metals to which it gave 2 to 4 eV, HSE06 missed the measured gap, mostly an edge of absorption, by 0.4 eV on average, and was usually too wide.", "Coordinates of k are in the reciprocal axes of the conventional cell.", "The remaining notes are on the crystal's structure and ground state.", "The gap in r²SCAN is typically 20 to 30% too narrow, by our tests."], "structure": {"cell": {"a": 5.674, "c": 14.448}, "sites": [["Tl", "3a", 0, 0, 0], ["Ca", "3a", 0, 0, 0.2258], ["Ca", "3a", 0, 0, 0.7285], ["Ta", "3a", 0, 0, 0.5078], ["O", "9b", 0.0307, 0.7422, 0.6013], ["O", "9b", 0.0676, 0.3425, 0.1098]], "relaxed_in": "r²SCAN", "starting_structure": "a calculated one from the Alexandria database"}, "values": {"refractive_index_at_long_wavelengths": 2.07, "electronic_permittivity": 4.3, "refractive_index_at_589_nm": 2.14, "refractive_index_at_589_nm_by_polarisation": {"across c": 2.16, "along c": 2.09}, "birefringence_at_long_wavelengths": 0.058, "birefringence_at_589_nm": 0.063, "abbe_number": 23, "onset_of_direct_absorption_at_1_per_μm_eV": 4.26, "onset_above_band_gap_eV": 0.29, "onset_of_direct_absorption_at_10_per_μm_eV": 4.48, "direct_absorption_at_589_nm_per_μm": 0, "efficiency_of_an_ideal_solar_cell_0.5_μm_thick_by_direct_absorption_percent": 0.0}, "ground_state": {"method": "r²SCAN", "program": "dft", "energy_above_hull_meV_per_atom": 32, "magnetic_order": "none"}, "notes_on_the_results": {"notes": ["Every transition is moved up by 1.03 eV, which makes the least direct gap 4.18 eV, as in HSE06. The band gap in HSE06 is 3.97 eV, and without phonons nothing is absorbed between the two.", "The transition across r²SCAN's least direct gap, at the zone-boundary point k = (0, 0.5, 1), is weak: its Kane energy 2|p|²/m is 0.02 eV, as a mean over polarisations (0.00 across c and 0.06 along c). The first transition at that point whose mean Kane energy is 1 eV or more lies 1.49 eV higher.", "Some polarisation reaches 1 per μm at 4.21 eV, and at 4.30 eV all of them do, a spread of 0.09 eV. By axis, it is first reached at 4.30 eV across c and 4.21 eV along c.", "Up to 11 eV, the mean ε₂, smoothed by 0.1 eV, has peaks of 5.7 at 4.9 eV and 5.3 at 7.2 eV."]}, "run_times": {"this_property": ["HSE06 single point with band energies (10 atoms, 4×4×4 k-mesh, bands at 1 k-point): 21 s on 16 vCPUs (Intel Xeon).", "r²SCAN single point with independent-particle optics (10 atoms, 5×5×5 k-mesh, 86 bands, k·p interpolation between the k-points): 46 s on 4 vCPUs (Intel Xeon).", "r²SCAN single point with independent-particle optics (10 atoms, 5×5×5 k-mesh, 1 k-point for the optics, 32 empty bands): 18 s on 4 vCPUs (Intel Xeon).", "Together these used 9.9 vCPU-minutes."]}}